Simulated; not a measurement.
{"property": "adsorption energy", "adsorbate": "SiMe2(NMe2)2", "adsorbate_name": "bis(dimethylamino)dimethylsilane", "adsorbate_formula": "C6H18N2Si", "surface": "bare W(110)", "series": ["Adsorption of SiMe2(NMe2)2 on the close-packed faces of bare metals, changing the metal", "Adsorption of SiMe2(NMe2)2 on the metals, nitrides and oxides that meet in selective deposition, changing the surface"], "definition": "The energy of the slab with one adsorbate, less those of the relaxed clean slab and the free adsorbate, so that a negative one means binding. It has no zero-point, thermal or spin–orbit term.", "method": "Plane-wave PAW DFT, with a dipole correction and Gaussian smearing of 0.2 eV, extrapolated to none. r²SCAN+rVV10 relaxed the slabs at a cutoff of 570 eV with a Γ-centred 3×3 mesh. rev-vdW-DF2 and vdW-DF2 each relaxed the lowest structure and its references again, with no search of its own (so a looser form may be lower in it) and with the slab scaled to its own lattice, at 510 eV (570 for vdW-DF2). The free adsorbate is in a box, at Γ with 0.01 eV of smearing, relaxed from a conformer that the learned potential OrbMol chose. The DFT code's cutoffs are the middle of a smooth edge, and its single points have its search for lower electronic states. The slab's runs have no spin.", "slab": "The slab was cut from the bulk crystal, with 4 atomic layers. The lowest 2 are held at the bulk's places. Its cell has 64 W, and one adsorbate on one side, which is 0.88 per nm².", "search": "The learned potential PET-MAD with D3 and another learned potential proposed poses from 240 starts and 52 further moves. DFT took a few steps in 9 trials, and went on to relax 3. The search was for the whole molecule, and didn't look for its reactions, whose products may lie much lower. Starts were put in contact, so a barrier may lie between the gas and a structure here.", "known_errors": "Against 16 measured energies of NH₃ and small organic molecules on Cu, Ag, Au and Pt, r²SCAN+rVV10 failed our check. It missed them by 0.22 eV on average (31% of their mean), always binding too strongly, and changes between like cases by 0.22 eV (42%). The other methods' errors in the energies were 11% in rev-vdW-DF2, 34% in vdW-DF2 and 55% in RPBE (4 cases). None of those adsorbates had Si. Against the RPA on its own structures, on Cu, Ru, Mo and TiN, r²SCAN+rVV10 bound molecules more strongly by 0.42 eV on average (44%, in 38 cases), and atoms and radicals by 0.45 eV (12%, in 17). rev-vdW-DF2 did so by 21% and 13%. In 70 random cases, two searches that were at least as thorough as this one differed by over 0.05 eV in five (by up to 1.2 eV, or about 50%), and in a sixth only one of them found a minimum with the molecule whole. So a lower structure is missed in a few per cent or more. In 25 cases, 1.3 to 2 times the area moved the energy by 0.02 eV on average (1%), and 0.19 at most. On ten metallic faces two more held layers moved CO's and O's energies by 0.06 eV on average (2%), and by 0.13 at most.", "adsorption_energy_eV": {"r²SCAN+rVV10": -1.94, "rev-vdW-DF2": -1.63, "vdW-DF2": -0.78}, "agreement": "The 3 functionals agree on the sign. They span 1.16 eV, or 60% of r²SCAN+rVV10's value.", "lower_product_from_another_start": {"about": "So in r²SCAN+rVV10 the whole adsorbate is at best metastable. The barrier to this wasn't calculated and may be high, and other products may lie lower.", "binding": "It is split into C5H15N2Si (bonded to the surface's W) and CH3 (bonded to the surface's W). Within the adsorbate 1 Si–C bond opened.", "energy_from_the_same_zero_eV": {"r²SCAN+rVV10": -3.03, "rev-vdW-DF2": -2.6, "vdW-DF2": -1.11}}, "log10_of_the_desorption_rate_per_s": {"about": "Only an estimate, which takes the binding energy for the barrier. Its prefactor of 1e16 per second is assumed, and could be off by two or three powers of ten. Each 0.1 eV of error in the energy is about another, and r²SCAN+rVV10 mostly binds too strongly, so the true rate is probably higher, and may lie outside the range. A reaction may come first.", "150 °C": {"r²SCAN+rVV10": -7, "range_over_the_functionals": [-7, 7]}, "300 °C": {"r²SCAN+rVV10": -1, "range_over_the_functionals": [-1, 9]}}, "in_r²SCAN+rVV10": {"geometry": {"about": "A bond here is a distance within 0.4 Å of the sum of two covalent radii, or 0.3 Å with H.", "binding": "2 of its N are each bonded to 1 W of the surface.", "bonds_to_the_surface": {"adsorbate N (which had bonds to 2 C and 1 Si) to surface W": {"ang": [2.38, 2.39], "bond_index_ICOBI": [0.32, 0.32]}}, "height_of_its_lowest_N_over_the_outermost_W_ang": 2.47, "its_most_changed_bonds_free_and_adsorbed_ang": {"Si–N": [[1.724, 1.812], [1.724, 1.805]], "C–N": [[1.445, 1.491], [1.448, 1.492], [1.448, 1.49], [1.445, 1.485]], "Si–C": [[1.871, 1.859], [1.871, 1.881]]}, "largest_move_in_the_slab_but_for_H_ang": {"W": 0.15}, "shortest_distance_to_its_periodic_images_ang": 3.87}, "parts_of_the_energy_eV": {"straining_the_slab": 0.25, "straining_the_adsorbate": 0.89, "between_its_periodic_images_without_the_slab": -0.01, "joining_the_two_in_those_shapes": -3.07}, "rVV10's_term_within_the_whole_eV": -0.99, "bader_charges_e": {"net_on_the_adsorbate's_atoms": -0.1, "at_its_closest_bonds_before_and_after": {"adsorbate N (which had bonds to 2 C and 1 Si)": [-1.53, -1.47], "surface W": [-0.06, 0.18]}}, "dipole_of_the_free_adsorbate_debye": 0.06, "work_function_clean_and_covered_eV": [4.99, 3.1], "d_band_centre_of_the_clean_site_from_the_fermi_level_eV": {"W": 0.0}, "structure": {"about": "In Å, from the slab's nearest atom, with z along the outward normal.", "cell_ang": [[10.951, 0.0, 0.0], [-3.65, 10.325, 0.0], [0.0, 0.0, 28.0]], "adsorbate": ["Si 1.24 -0.60 3.10", "C 1.01 -2.44 3.14", "H 1.95 -2.97 3.35", "H 0.32 -2.66 3.96", "H 0.57 -2.92 2.25", "C 1.25 -0.08 4.91", "H 0.33 -0.41 5.39", "H 1.35 0.99 5.08", "H 2.07 -0.58 5.44", "C -1.41 -0.48 2.87", "N -0.19 0.20 2.36", "C -0.33 1.62 2.79", "H -2.30 0.01 2.45", "H -1.43 -1.53 2.57", "H -1.48 -0.40 3.96", "H -1.22 2.05 2.29", "H 0.54 2.20 2.52", "H -0.51 1.69 3.87", "C 3.86 -1.02 2.90", "N 2.83 -0.05 2.42", "C 3.25 1.27 2.99", "H 3.70 -2.01 2.47", "H 3.85 -1.09 4.00", "H 4.85 -0.67 2.59", "H 2.55 2.05 2.73", "H 4.22 1.53 2.55", "H 3.36 1.20 4.08"], "nearest_atoms_of_the_slab": ["W 0.00 0.00 0.00", "W 2.75 0.01 0.03", "W 0.91 -2.59 -0.12", "W -0.91 2.61 -0.13", "W -2.75 -0.01 -0.14", "W 3.66 -2.59 -0.14", "W 5.49 0.01 -0.15", "W 4.58 2.59 -0.13", "W -1.83 -2.60 -0.14", "W 1.85 2.61 -0.15", "W -3.64 2.59 -0.11", "W 1.83 -5.17 -0.12", "W -0.90 -5.17 -0.11", "W 6.39 -2.58 -0.12"]}}, "as_the_other_functionals_relaxed_it": {"rev-vdW-DF2": {"lattice_longer_by_percent": 0.3, "bond_from_its_N_to_W_ang": 2.39}, "vdW-DF2": {"lattice_longer_by_percent": 2.7, "binding": "1 of its N is bonded to 1 W of the surface.", "bond_from_its_N_to_W_ang": 2.72}}, "orbital_levels_from_the_vacuum_eV": {"about": "An empty level within 1.2 eV of the vacuum is left out.", "r²SCAN+rVV10": {"free_adsorbate": {"highest_filled": -4.92}}}, "runs_below": "They are those on the slab with its adsorbate, and any that ran out of memory. The references' had like inputs, and are left out with their warnings. The first steps were stopped after six on purpose, which the DFT code can call a failure.", "run_times": ["relaxations with a learned potential, and not DFT, 2 runs (91 atoms): 1 to 49 s each on one shared H100.", "anneals by molecular dynamics, and relaxations with a learned potential, and not DFT (91 atoms): 50 s on one shared H100.", "search for poses with the learned potential PET-MAD-S 1.6.0 and D3 (91 atoms): 936 s on 16 vCPUs (Intel Xeon).", "r²SCAN+rVV10 first steps from several poses in the DFT code, 3 runs (91 atoms): 327 to 1,376 s each on 8 vCPUs (AMD EPYC).", "r²SCAN+rVV10 relaxation, 3 runs (91 atoms): 478 to 1,567 s each on 8 vCPUs (AMD EPYC).", "run in the DFT code that needed more memory, 3 runs: 329 to 463 s each on 8 vCPUs (AMD EPYC).", "r²SCAN+rVV10 single point (91 atoms): 313 s on 16 vCPUs (AMD EPYC).", "r²SCAN+rVV10 single point, 2 runs (91 atoms): 309 to 315 s each on 8 vCPUs (AMD EPYC).", "rev-vdW-DF2 relaxation, 2 runs (91 atoms): 578 to 615 s each on 8 vCPUs (AMD EPYC).", "rev-vdW-DF2 single point, 2 runs (91 atoms): 88 to 99 s each on 8 vCPUs (AMD EPYC).", "vdW-DF2 relaxation (91 atoms): 266 s on 16 vCPUs (AMD EPYC).", "vdW-DF2 single point, 2 runs (91 atoms): 57 to 59 s each on 16 vCPUs (AMD EPYC).", "vdW-DF2 relaxation (91 atoms): 1,600 s on 8 vCPUs (AMD EPYC)."]}